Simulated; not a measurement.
{"series": "Permittivity and gap: perovskite BaZrO₃, as a (hkl) film at 0% biaxial strain", "what_changes": "the film's plane", "about": "These values are gathered from the members' own records, and the series may have further members that aren't given here. A pair of members is compared in the methods that have both. The methods disagree on it if two put it in opposite orders, each by more than any stated margin, and it's otherwise too close to tell if one is within that margin. Signs are counted likewise. A percentage is null where the mean size is within the margin. Agreement between methods doesn't show that they're right.", "quantities": [{"quantity": "1000 over the static permittivity normal to the film", "methods_and_checks": ["DFT in VASP at 0 K, in small ordered cells, from structures that the learned potential PET-MAD proposed. Each functional has its own relaxations. A ferroelectric cell's permittivity is that of one frozen domain. So a dopant or strain that makes it more polar can lower it here, and yet raise it at room temperature, by bringing the Curie point nearer. No such permittivity has a check against measurements. Of the checks against measurements that bear on such cells, r²SCAN+rVV10 passed 2 and missed 1, as the members' records say."], "members": [{"member": "(001)", "note": "Its own record lists a doubt.", "r²SCAN+rVV10": 20.7, "PBEsol": 19.0, "LDA": 21.5}, {"member": "(110)", "note": "Its own record lists a doubt.", "r²SCAN+rVV10": 20.5, "PBEsol": 18.6, "LDA": 21.0}, {"member": "(111)", "note": "Its own record lists a doubt.", "r²SCAN+rVV10": 20.7, "PBEsol": 18.6, "LDA": 20.9}], "agreement": {"margin": 0.4, "all methods": {"on_each_member's_sign": {"agree": 3, "disagree": 0}, "on_each_pair's_order": {"agree": 0, "disagree": 0, "too_close_to_tell": 3}}, "PBEsol against r²SCAN+rVV10": {"on_each_member's_sign": {"agree": 3, "disagree": 0}, "on_each_pair's_order": {"agree": 0, "disagree": 0, "too_close_to_tell": 3}, "mean_difference": -1.9, "mean_absolute_difference_as_percent_of_the_mean_size": 9.2, "mean_absolute_difference_in_changes_between_members_as_percent_of_their_mean_size": null}, "LDA against r²SCAN+rVV10": {"on_each_member's_sign": {"agree": 3, "disagree": 0}, "on_each_pair's_order": {"agree": 0, "disagree": 0, "too_close_to_tell": 3}, "mean_difference": 0.5, "mean_absolute_difference_as_percent_of_the_mean_size": 2.4, "mean_absolute_difference_in_changes_between_members_as_percent_of_their_mean_size": null}}}, {"quantity": "1000 over the mean static permittivity", "methods_and_checks": ["DFT in VASP at 0 K, in small ordered cells, from structures that the learned potential PET-MAD proposed. Each functional has its own relaxations. A ferroelectric cell's permittivity is that of one frozen domain. So a dopant or strain that makes it more polar can lower it here, and yet raise it at room temperature, by bringing the Curie point nearer. No such permittivity has a check against measurements. Of the checks against measurements that bear on such cells, r²SCAN+rVV10 passed 2 and missed 1, as the members' records say."], "members": [{"member": "(001)", "note": "Its own record lists a doubt.", "r²SCAN+rVV10": 20.5, "PBEsol": 17.6, "LDA": 19.8}, {"member": "(110)", "note": "Its own record lists a doubt.", "r²SCAN+rVV10": 20.4, "PBEsol": 17.9, "LDA": 20.0}, {"member": "(111)", "note": "Its own record lists a doubt.", "r²SCAN+rVV10": 20.5, "PBEsol": 17.9, "LDA": 20.4}], "agreement": {"margin": 0.4, "all methods": {"on_each_member's_sign": {"agree": 3, "disagree": 0}, "on_each_pair's_order": {"agree": 0, "disagree": 0, "too_close_to_tell": 3}}, "PBEsol against r²SCAN+rVV10": {"on_each_member's_sign": {"agree": 3, "disagree": 0}, "on_each_pair's_order": {"agree": 0, "disagree": 0, "too_close_to_tell": 3}, "mean_difference": -2.67, "mean_absolute_difference_as_percent_of_the_mean_size": 13.0, "mean_absolute_difference_in_changes_between_members_as_percent_of_their_mean_size": null}, "LDA against r²SCAN+rVV10": {"on_each_member's_sign": {"agree": 3, "disagree": 0}, "on_each_pair's_order": {"agree": 0, "disagree": 0, "too_close_to_tell": 3}, "mean_difference": -0.4, "mean_absolute_difference_as_percent_of_the_mean_size": 2.0, "mean_absolute_difference_in_changes_between_members_as_percent_of_their_mean_size": null}}}, {"quantity": "the permittivity between fields of ±1 MV/cm normal to the film", "methods_and_checks": ["DFT in VASP at 0 K, in small ordered cells, from structures that the learned potential PET-MAD proposed. Each functional has its own relaxations. For such cells it has no check against measurements."], "members": [{"member": "(001)", "note": "Its own record lists a doubt.", "r²SCAN+rVV10": 48.2, "PBEsol": 54.3, "LDA": 47.4}, {"member": "(110)", "note": "Its own record lists a doubt.", "r²SCAN+rVV10": 50.1, "PBEsol": 54.9, "LDA": 48.1}, {"member": "(111)", "note": "Its own record lists a doubt.", "r²SCAN+rVV10": 48.6, "PBEsol": 54.7, "LDA": 47.7}], "agreement": {"margin": 1.4, "all methods": {"on_each_member's_sign": {"agree": 3, "disagree": 0}, "on_each_pair's_order": {"agree": 0, "disagree": 0, "too_close_to_tell": 3}}, "PBEsol against r²SCAN+rVV10": {"on_each_member's_sign": {"agree": 3, "disagree": 0}, "on_each_pair's_order": {"agree": 0, "disagree": 0, "too_close_to_tell": 3}, "mean_difference": 5.67, "mean_absolute_difference_as_percent_of_the_mean_size": 11.6, "mean_absolute_difference_in_changes_between_members_as_percent_of_their_mean_size": null}, "LDA against r²SCAN+rVV10": {"on_each_member's_sign": {"agree": 3, "disagree": 0}, "on_each_pair's_order": {"agree": 0, "disagree": 0, "too_close_to_tell": 3}, "mean_difference": -1.23, "mean_absolute_difference_as_percent_of_the_mean_size": 2.5, "mean_absolute_difference_in_changes_between_members_as_percent_of_their_mean_size": null}}}, {"quantity": "the gap, in eV", "methods_and_checks": ["DFT in VASP at 0 K, in small ordered cells, from structures that the learned potential PET-MAD proposed. Each functional has its own relaxations, but for the hybrids and any G₀W₀, which are on the r²SCAN+rVV10 structures. Of the checks against measurements that bear on such cells, HSE06 passed 1 and missed none, as the members' records say."], "members": [{"member": "(001)", "note": "Its own record lists a doubt.", "r²SCAN+rVV10": 3.74, "PBEsol": 3.25, "LDA": 3.28, "HSE06": 4.75, "dielectric-dependent hybrid": 5.07}, {"member": "(110)", "note": "Its own record lists a doubt.", "r²SCAN+rVV10": 3.74, "PBEsol": 3.25, "LDA": 3.28, "HSE06": 4.75, "dielectric-dependent hybrid": 5.07}, {"member": "(111)", "note": "Its own record lists a doubt.", "r²SCAN+rVV10": 3.74, "PBEsol": 3.25, "LDA": 3.28, "HSE06": 4.75, "dielectric-dependent hybrid": 5.07}], "agreement": {"margin": 0.02, "all methods": {"on_each_member's_sign": {"agree": 3, "disagree": 0}, "on_each_pair's_order": {"agree": 0, "disagree": 0, "too_close_to_tell": 3}}, "PBEsol against r²SCAN+rVV10": {"on_each_member's_sign": {"agree": 3, "disagree": 0}, "on_each_pair's_order": {"agree": 0, "disagree": 0, "too_close_to_tell": 3}, "mean_difference": -0.49, "mean_absolute_difference_as_percent_of_the_mean_size": 13.1, "mean_absolute_difference_in_changes_between_members_as_percent_of_their_mean_size": null}, "LDA against r²SCAN+rVV10": {"on_each_member's_sign": {"agree": 3, "disagree": 0}, "on_each_pair's_order": {"agree": 0, "disagree": 0, "too_close_to_tell": 3}, "mean_difference": -0.46, "mean_absolute_difference_as_percent_of_the_mean_size": 12.3, "mean_absolute_difference_in_changes_between_members_as_percent_of_their_mean_size": null}, "HSE06 against r²SCAN+rVV10": {"on_each_member's_sign": {"agree": 3, "disagree": 0}, "on_each_pair's_order": {"agree": 0, "disagree": 0, "too_close_to_tell": 3}, "mean_difference": 1.01, "mean_absolute_difference_as_percent_of_the_mean_size": 27.0, "mean_absolute_difference_in_changes_between_members_as_percent_of_their_mean_size": null}, "dielectric-dependent hybrid against r²SCAN+rVV10": {"on_each_member's_sign": {"agree": 3, "disagree": 0}, "on_each_pair's_order": {"agree": 0, "disagree": 0, "too_close_to_tell": 3}, "mean_difference": 1.33, "mean_absolute_difference_as_percent_of_the_mean_size": 35.6, "mean_absolute_difference_in_changes_between_members_as_percent_of_their_mean_size": null}}}]}